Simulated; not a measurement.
{"formula": "BaLa3Se4", "space_group": "Cmmm", "property": "optical response and colour of a metal", "method": {"name": "r²SCAN+rVV10", "program": "dft", "known_error": "In our tests on 21 metals, its reflectance near 633 nm missed the measured one by 4 percentage points in the median, but by 19 to 28 in copper, TiN and AuAl₂, and in an earlier test by 38 in VN."}, "notes": ["The spectrum is that of independent particles, without local fields or spin–orbit coupling. The free electrons' damping isn't calculated, but taken as 0.1 eV. The transitions between bands are smeared by 0.1 eV, and their lifetimes, which would smooth peaks and dips, are left out.", "A reflectance is a flat surface's at normal incidence, and the colour is that of its mirror reflection in daylight. They and ε are means over polarisations. The film is free-standing and has that mean ε, and the sunlight is AM1.5G. The sphere is far smaller than the wavelength, and a value for a range is a mean over photon energy. The dip is the lowest clear local minimum from 390 to 750 nm, and its place is only rough.", "r²SCAN+rVV10 misplaces the f levels of La, so the transitions from or to them are unreliable.", "The lowest plasmon is taken as the first energy at which ε₁ rises through zero with an ε₂ under 2, or under 5 if that zero is sharp. The strongest peak of energy loss can lie far higher. Over 8 eV ε₁ often grazes zero, so the plasmon can be many eV wide, and another zero could have counted. Its energy hasn't been tested against measurement."], "values": {"unscreened_plasma_energy_of_free_electrons_eV": 4.2, "least_unscreened_plasma_energy_over_polarisations_eV": 4.05, "polarisation_of_plasmon_and_onset": "none, as they are those of the mean ε", "lowest_plasmon_eV": 10.86, "interband_onset_eV": null, "reflectance_percent": {"450 nm": 6, "550 nm": 21, "633 nm": 23, "650 nm": 23}, "permittivity_at_633_nm": {"ε1": 0.3, "ε2": 3.2}, "dip_in_reflectance": {"wavelength_nm": 460, "reflectance_percent": 6}, "interband_ε2": {"0.5 eV": 10, "0.75 eV": 2.6, "1 eV": 1.5, "1.25 eV": 1.3, "1.5 eV": 1.9, "2 eV": 3.1, "3 eV": 0.7, "5 eV": 7.4}, "colour_CIELAB": {"L*": 51, "a*": 1, "b*": 33, "C*": 33}, "sunlight_absorbed_by_an_opaque_piece_percent": 52, "daylight_through_a_10_nm_film_percent": 76, "width_of_hyperbolic_range_eV": 0.0, "absorption_of_a_small_sphere_in_water_um2_per_um3": {"400 to 700 nm": 20, "700 to 1350 nm": 29}, "mean_interband_ε2_from_800_to_2500_nm": 2.7}, "structure": {"cell": {"a": 8.79, "b": 12.385, "c": 4.361}, "sites": [["Ba", "2a", 0, 0, 0], ["La", "2b", 0.5, 0, 0], ["La", "4f", 0.25, 0.25, 0.5], ["Se", "4h", 0.263, 0, 0.5], ["Se", "4i", 0, 0.2558, 0]], "relaxed_in": "r²SCAN+rVV10", "starting_structure": "a guess, made by putting other elements into a known structure and scaling its cell"}, "ground_state": {"method": "r²SCAN+rVV10", "program": "dft", "energy_above_hull_meV_per_atom": 38, "magnetic_order": "none"}, "notes_on_the_results": {"notes": ["The free electrons' plasma energy is 4.20 eV (4.3 along a, 4.0 along b and 4.3 along c). The mean ε₁ first rises through zero at 1.86 eV, but with an ε₂ of 2.8 that is too damped to count as a plasmon. With such a loss a zero counts only if its width is under a fifth of its energy, and this one's width is 0.94 eV. The lowest zero that is sharp, or has little loss, is the plasmon at 10.86 eV.", "Up to 8 eV, the mean ε₂ of the transitions between bands has local peaks of 3.1 at 2.0 eV and 7.8 at 5.2 eV. It is already over 1 at 0.3 eV, the lowest energy that is looked at, so no onset is given. But it falls under 1 higher up. Counting only energies below 5 eV, it stays there longest from 2.79 eV, and that stretch ends at 3.39 eV. A clear window, in which it stays under 1 just above the plasmon, is looked for only where the plasmon lies under 5 eV.", "Between 0.5 and 5 eV, a small sphere of it in water absorbs with its most prominent peak at 1.52 eV, where its cross-section for each volume is 67 μm² per μm³ and ε is −3.5 + 2.3i for the polarisation that absorbs most. The sphere's plasmon needs ε₁ near −3.5 and a small ε₂.", "From 7.19 eV to 7.34 eV, ε₁ is negative for one polarisation and positive for another, and that is the widest of several such stretches. But to count as hyperbolic it has to be larger in size than ε₂ in both, and no such range is 0.05 eV wide. Within that stretch it comes nearest at 7.27 eV, where ε is −0.23 + 7.8i along a, 0.45 + 7.2i along b and −0.45 + 7.4i along c.", "The remaining notes are on the crystal's structure and ground state.", "Another structure of this formula, one from Alexandria in space group P6_3/mmc, lies 13 meV per atom below the crystal."]}, "run_times": {"this_property": ["r²SCAN+rVV10 single point with independent-particle optics (8 atoms, 250 k-points, 161 bands, k·p interpolation between the k-points): 2.5 min on 4 vCPUs (Intel Xeon)."]}}